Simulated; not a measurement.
{"formula": "ScMoO4F", "space_group": "C2/m", "property": "elastic stiffness", "method": {"name": "r²SCAN, from the stresses under small strains with the atoms relaxed, at 0 K", "program": "dft", "known_error": "In our tests of r²SCAN on semiconductors and insulators without moments, the bulk modulus was typically 6% from the measured one (167 crystals), and the shear modulus 4%, mostly too high (57)."}, "notes": ["The remaining notes are on the crystal's structure and ground state.", "In a wide-gap oxide of Ti, V, Nb, Ta, Mo or W, the gap in r²SCAN is typically 0 to 15% below the measured edge of absorption, by our tests."], "caution": "Some of these results are doubtful; see the notes after them.", "values": {"bulk_modulus_GPa": null, "shear_modulus_GPa": null, "young_modulus_GPa": null, "poisson_ratio": null, "elastically_stable": null, "elastic_constants_GPa": null, "density_g_per_cm3": 3.19}, "structure": {"cell": {"a": 9.131, "b": 7.046, "c": 8.259, "beta": 118.76}, "sites": [["Sc", "4i", 0.178, 0, 0.1868], ["Mo", "4i", 0.3645, 0, 0.7054], ["O", "4i", 0.2321, 0, 0.464], ["O", "4i", 0.4257, 0, 0.2482], ["O", "8j", 0.1734, 0.296, 0.1975], ["F", "4i", 0.0756, 0, 0.9075]], "relaxed_in": "r²SCAN", "starting_structure": "a calculated one from the Open Quantum Materials Database"}, "ground_state": {"method": "r²SCAN", "program": "dft", "energy_above_hull_meV_per_atom": 19, "magnetic_order": "none"}, "notes_on_the_results": {"notes": ["A strain of about 1% moves atoms by up to 0.20 Å, too far for the stresses to be taken as linear in it, so there are no reliable elastic constants. The crystal is very soft along that motion, or unstable. Atoms of the site O2, counting that element's sites in the structure's order, move furthest, one of them roughly along b, under the strain ε₂ = −1%, ε₄ = +1.5%, ε₆ = −0.2% (x along a and y in the plane of a and b).", "A linear fit to the stresses all the same gives, in GPa, C₁₁ = 36.4, C₁₂ = 19.3, C₁₃ = 19.2, C₂₂ = 160, C₂₃ = 10.4, C₃₃ = 66.3, C₄₄ = −9.4, C₅₅ = 14.9, C₆₆ = 8.4, C₁₅ = 6.3, C₂₅ = 0.4, C₃₅ = 23.6, C₄₆ = 2.4 (atoms relaxed under strains of about 1%, x along a and y in the plane of a and b). By those the crystal would be mechanically unstable, but such a fit can't show that it is. These numbers may be far off, and don't count as results.", "The remaining notes are on the crystal's structure and ground state.", "The crystal's relaxation moved far from the starting structure."]}, "run_times": {"this_property": ["r²SCAN relaxation in a fixed cell for the elastic constants, 8 runs (14 atoms, 75 k-points): from 6 s (6 steps) to 10 s (7 steps) on 16 vCPUs (AMD EPYC), summing to 60 s."]}}